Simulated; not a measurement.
{"molecule": "P(vinyl)2", "what": "The cross section and rate for the ionisation of divinylphosphorus by electrons, with its polarisability, in the gas", "formula": "C4H6P", "ligands": {"vinyl": "vinyl"}, "about": "Each species is calculated as one molecule in vacuum, in its lowest form found. Molecules are chosen to fill series, and some have never been made.", "series": ["The ions of M(vinyl)2, in the gas", "The ions of PX2, in the gas", "The ions of PH₂₋ₙ(vinyl)ₙ, in the gas", "The ions of P(vinyl)ₙ, in the gas"], "method": {"structure": "The lowest form found of the neutral, a doublet, from starts that the learned potential OrbMol-v2 proposed. It was relaxed in ωB97X-D3(BJ), in PySCF.", "cross_section": "The binary-encounter-Bethe (BEB) model of Kim and Rudd (Phys. Rev. A 50, 3954), a formula with no fitted constant, on the binding and kinetic energies of Hartree–Fock orbitals from PySCF 2.15.1. Those are in def2-TZVP. The level with the largest share (97%) of the orbital that ωB97X-D3(BJ)'s ion lacks is moved to ωB97M-V's vertical ionisation energy, as is any that lies above that, and the others keep Hartree–Fock's energies, which are often too deep. The rates depend strongly on those levels, so they're rougher than the peak. It's the total over all the ions that a collision gives, but leaves out excitation followed by autoionisation. Orbitals of like energies are listed together. Atoms beyond Ne have that basis uncontracted, and SBKJC core potentials, after Huo and Kim (Chem. Phys. Lett. 319, 576). Ionisation from those cores is left out.", "on_G₀W₀'s_levels": "The same sum, on ωB97X-D3(BJ)'s orbitals in that basis, with their binding energies from PySCF's G₀W₀ (density-fitted, by analytic continuation), and with no level moved. Each estimates a band of the photoelectron spectrum, without spin–orbit coupling, though beyond about 20 eV a real band often breaks up into satellites. Levels that DFT puts deeper than 40 eV only keep DFT's energies, and are marked so. A level's make-up is Löwdin's, in the free atoms' orbitals. Each spin has levels of its own, which only roughly stand for the ion's multiplets.", "dipole_and_polarisability": "ωB97M-V without its VV10 term, in PySCF, with all electrons in x2c-TZVPPall and diffuse functions. The polarisability is the electronic part alone, from the dipole in small static fields."}, "checks_against_measurements": ["On 13 measured peak cross sections of main-group molecules (etchants, CO2 and halides of Si, Ga, Ge and Sn), BEB on Hartree–Fock's levels is off by a mean of 1.54 Å² (20.6%), and it misses the limits that were set beforehand (20% in values, 50% in their differences, and 85% of those with the right sign). Its mean signed error is -9.8%, and its largest is 3.71 Å². Its differences between related molecules are 38% off, and 10 of the 11 that are clearly not zero have the right sign. On those 13, BEB on G₀W₀'s levels is off by 22.7%, and misses the limits too. On 7 more (alcohols, oxides of nitrogen and C2H2), which are too few to judge, the two are off by 12.5% and 20.6%, or 16.1% and 19.5% with a rough value for SiMe4.", "The rates, and the cross sections away from the peak, aren't checked.", "On 240 measured photoelectron bands up to 20 eV, of 50 small closed-shell molecules with no metal (matched in order), G₀W₀ is off by a mean of 0.24 eV (1.6%) and at most 1.0 eV, which passes the limit of 3% that was set beforehand. On 58 measured first bands of closed shells, many with heavy atoms, G₀W₀ is off by a mean of 0.15 eV (1.3%) and at most 0.5 eV, which passes the limit of 3% that was set beforehand. Radicals' aren't checked.", "On 16 measured polarisabilities (of hydrides, halides, three metallocenes and OsO4), ωB97M-V is off by a mean of 0.31 Å³ (3.6%), which passes the limit of 6% that was set beforehand, as do its trends. It had no case like this one, so this counts as unchecked."], "vertical_ionisation_energy_eV": {"ωB97M-V": 7.4, "PBE0-D3(BJ)": 7.55, "r²SCAN-D4": 7.62, "B2GP-PLYP-D3(BJ)": 7.35, "CCSD(T)": 7.52}, "Hartree–Fock_orbitals_[binding_eV,kinetic_eV,electrons]": [[8.5, 22.7, 1, "moved to the ionisation energy"], [10.3, 20.1, 1], [10.5, 27.6, 1], [10.6, 21.6, 1], [11.2, 27.5, 1], [11.8, 23.9, 1], [12.4, 21.2, 1], [13.0, 31.2, 2], [15.0, 26.6, 1], [15.2, 35.7, 2], [15.3, 27.3, 1], [17.0, 32.3, 2], [17.6, 25.4, 2], [19.3, 23.3, 1], [19.7, 25.0, 1], [21.1, 35.1, 2], [23.1, 29.4, 1], [24.2, 26.1, 1], [28.3, 40.8, 2], [29.0, 36.3, 2], [305.8, 435.9, 8]], "BEB_cross_section_Å²": {"8 eV": 0.1, "10 eV": 0.44, "12 eV": 1.12, "15 eV": 2.67, "20 eV": 5.42, "30 eV": 9.44, "50 eV": 12.6, "70 eV": 13.0, "100 eV": 12.5, "200 eV": 9.63, "500 eV": 5.53, "1000 eV": 3.33}, "its_peak": {"eV": 68, "Å²": 13.0}, "BEB_rate_coefficient_for_Maxwellian_electrons_m³_per_s": {"kT = 2 eV": {"value": 6.6e-16, "with_the_methods'_highest_and_lowest_ionisation_energies": [6e-16, 6.8e-16]}, "kT = 3 eV": {"value": 4e-15, "with_the_methods'_highest_and_lowest_ionisation_energies": [3.8e-15, 4.1e-15]}, "kT = 5 eV": {"value": 2.1e-14, "with_the_methods'_highest_and_lowest_ionisation_energies": [2.1e-14, 2.2e-14]}, "kT = 10 eV": {"value": 9.9e-14, "with_the_methods'_highest_and_lowest_ionisation_energies": [9.8e-14, 9.9e-14]}}, "on_G₀W₀'s_levels": {"G₀W₀_levels_[binding_eV,kinetic_eV,electrons,make-up]": [[7.6, 23.6, 1, "58% P 3p, 42% C 2p"], [9.9, 21.4, 1, "56% P 3p"], [10.1, 28.1, 1, "98% C 2p"], [10.2, 22.2, 1, "54% P 3p"], [10.7, 28.4, 1, "97% C 2p"], [11.2, 24.0, 1, "83% C 2p"], [11.8, 22.2, 1, "71% C 2p, 25% P 3p"], [12.2, 31.7, 2, "54% C 2p, 24% H 1s"], [13.9, 36.5, 2, "66% C 2p, 27% H 1s"], [14.2, 27.4, 2, "50% C 2p, 36% H 1s"], [15.6, 33.1, 2, "69% C 2p, 22% H 1s"], [16.2, 25.7, 2, "66% C 2p, 23% H 1s"], [17.8, 24.7, 2, "50% C 2p, 22% H 1s"], [19.0, 36.3, 2, "35% C 2s, 32% H 1s"], [20.8, 28.5, 2, "34% C 2p, 26% C 2s"], [24.3, 41.4, 2, "64% C 2s"], [24.9, 35.8, 2, "62% C 2s"], [279.9, 435.4, 8, "99% C 1s", "DFT's"]], "BEB_cross_section_Å²": {"8 eV": 0.053, "10 eV": 0.371, "12 eV": 1.23, "15 eV": 3.07, "20 eV": 6.26, "30 eV": 10.8, "50 eV": 14.0, "70 eV": 14.5, "100 eV": 13.7, "200 eV": 10.5, "500 eV": 6.02, "1000 eV": 3.61}, "its_peak": {"eV": 66, "Å²": 14.5}, "BEB_rate_coefficient_for_Maxwellian_electrons_m³_per_s": {"kT = 2 eV": 6.8e-16, "kT = 3 eV": 4.4e-15, "kT = 5 eV": 2.4e-14, "kT = 10 eV": 1.1e-13}, "agreement": "Its first level, at 7.64 eV, is 3% above ωB97M-V's vertical ionisation energy. Its peak is 11% above that on Hartree–Fock's levels, and its rate at kT = 3 eV is 10% above theirs."}, "in_ωB97M-V": {"dipole_moment_D": 1.11, "mean_polarisability_Å³": 12.9}, "atoms_in_ωB97X-D3(BJ)_Å": "P 0.000 0.000 0.000; C 2.124 -1.674 -0.419; C 1.660 -0.596 0.234; H 3.136 -2.037 -0.275; H 1.498 -2.223 -1.117; H 2.320 -0.075 0.925; C -1.094 2.176 1.248; C -0.008 1.400 1.098; H -1.100 3.026 1.922; H -2.009 1.978 0.696; H 0.891 1.637 1.664", "run_times": ["ωB97X-D3(BJ) relaxations of a neutral species, with its vibrations, and its single points in four functionals and with spin–orbit coupling, and its ions at that structure, its Hartree–Fock orbitals and its dipole in small fields, in PySCF (11 atoms): 547 s on 4 vCPUs (AMD EPYC).", "ωB97X-D3(BJ) single points of a neutral and its cation, with the neutral's Hartree–Fock orbitals and G0W0 levels, in PySCF (11 atoms): 80 s on 4 vCPUs (AMD EPYC)."]}